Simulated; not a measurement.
{"formula": "K2VCl4F2", "space_group": "C2/m", "property": "a calculation that gave no result", "of": {"calculation": "magnetocrystalline anisotropy", "settings": {"functional": "r2SCAN", "self-consistent": false}}, "method": {"name": "magnetocrystalline anisotropy, for the crystal as relaxed in r²SCAN+U+rVV10 (U = 1 eV on V)", "program": "dft"}, "notes": ["The remaining notes are on the crystal's structure and ground state.", "In our tests on five chlorides and bromides, the gap in r²SCAN with a U was up to 1.5 eV too narrow. We have tested no fluoride, whose gap may be several eV too narrow.", "r²SCAN+U+rVV10 can choose the wrong magnetic order, or give one to a crystal that really has none.", "A U can give moments to a compound with one d electron that really has none, as it does the metal SrVO₃, and VO₂, whose ions really pair."], "structure": {"cell": {"a": 10.839, "b": 6.927, "c": 6.856, "beta": 129.04}, "sites": [["K", "4i", 0.2509, 0, 0.7885], ["V", "2a", 0, 0, 0], ["Cl", "8j", 0.0263, 0.2401, 0.2664], ["F", "4i", 0.2084, 0, 0.1664]], "relaxed_in": "r²SCAN+U+rVV10 (U = 1 eV on V)", "starting_structure": "a calculated one, made by putting other elements into a structure from the Materials Project or the Crystallography Open Database and relaxing it with the learned potential PET-OMat"}, "ground_state": {"method": "r²SCAN+U+rVV10", "program": "dft", "energy_above_hull_meV_per_atom": 0, "magnetic_order": "antiferromagnetic"}, "notes_on_the_results": {"notes": ["The anisotropy is not settled, since second variation couldn't be solved, and self-consistent runs alone aren't made for an order of so low a symmetry. The finest k-mesh has 32 points, with a smearing of 0.05 eV."]}, "run_times": {"this_calculation": ["r²SCAN single point with force-theorem magnetic anisotropy, stopped by an error (18 atoms, 32 k-points, spin-polarised): 24 s on 16 vCPUs (AMD EPYC).", "r²SCAN single point (18 atoms, 32 k-points, spin-polarised): 9 s on 16 vCPUs (AMD EPYC).", "pymatgen, Ewald sums of magnetic dipoles: 1 s on 4 vCPUs (AMD EPYC).", "Together these used 8.9 vCPU-minutes."]}}